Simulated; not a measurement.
{"formula": "Ba4InBi4", "space_group": "P4_2/nmc", "property": "plasma frequency and Fermi velocity", "method": {"name": "r²SCAN+rVV10", "program": "The DFT code and BoltzTraP2 26.3.1", "known_error": "In our tests on 28 metals, its plasma frequencies missed the measured ones by 13% in the median and were mostly too high, most of all in the magnets Fe and FeSn, at 1.7 and 2.6 times the measured."}, "notes": ["BoltzTraP2 interpolated the bands from 90 irreducible k-points. The sums over the Fermi surface are at 300 K, without spin–orbit coupling. The plasma frequency is Drude's, unscreened. All electrons are taken to have one mean free path λ, which isn't calculated. Correlations that make electrons heavier are left out."], "values": {"plasma_frequency_eV": 1.77, "rms_fermi_velocity_1e5_m_per_s": 3.13, "resistivity_times_mean_free_path_1e-16_ohm_m2": 51.0, "lowest_plasma_frequency_eV": 1.7, "highest_plasma_frequency_eV": 1.8, "resistivity_times_mean_free_path_along_best_axis_1e-16_ohm_m2": 49.0, "resistivity_times_mean_free_path_along_worst_axis_1e-16_ohm_m2": 55.5}, "structure": {"origin_choice": 2, "cell": {"a": 10.212, "c": 7.363}, "sites": [["Ba", "8g", 0.25, 0.0135, 0.5487], ["In", "2a", 0.75, 0.25, 0.75], ["Bi", "8g", 0.25, 0.5094, 0.034]], "relaxed_in": "r²SCAN+rVV10", "starting_structure": "a calculated one from the Alexandria database"}, "ground_state": {"method": "r²SCAN+rVV10", "program": "dft", "energy_above_hull_meV_per_atom": 50, "magnetic_order": "none"}, "notes_on_the_results": {"notes": ["The plasma frequency is 1.80 eV in the ab plane and 1.70 along c, with a root mean square of 1.77. On their own k-mesh, these sums have 0.52 states per eV and atom at the Fermi level.", "The resistivity times λ is 49.0 × 10⁻¹⁶ Ω m² in the ab plane and 55.5 along c, with a harmonic mean of 51.0.", "The remaining notes are on the crystal's structure and ground state.", "Spin–orbit coupling takes the ground state's density of states at the Fermi level from 0.53 to 0.40 per eV per atom."]}, "run_times": {"this_property": ["r²SCAN+rVV10 single point with band energies, 5 runs (18 atoms, 72 k-points): from 17 s (bands at 24 k-points) to 79 s (bands at 320 k-points) on 16 vCPUs (AMD EPYC), summing to 3.7 min.", "BoltzTraP2, band interpolation and Boltzmann transport, 3 runs (18 atoms, 10 bands): from 3 s (24 irreducible k-points) to 4 s (90 irreducible k-points) on 4 vCPUs (AMD EPYC), summing to 11 s.", "Together these used 60 vCPU-minutes."]}}